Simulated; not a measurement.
{"reaction": "SiH3(SH) → SiH3 + SH", "what": "Loss of SH from (sulfanyl)silane as a radical, in the gas", "ligands": {"SH": "sulfanyl"}, "about": "Each species is calculated as one uncharged molecule in vacuum, in its lowest form found, whatever its form in a real solid, liquid or vapour. Molecules are chosen to fill series, and some have never been made.", "series": ["Loss of SH from MH3(SH) as a radical, in the gas", "Loss of X from SiH3X as a radical, in the gas", "Loss of SH from Si(SH)Z3 as a radical, in the gas"], "method": {"program": "The DFT code, in Gaussian basis sets, with all electrons and scalar relativity (X2C).", "structures": "Shapes, conformers and spins were searched with the learned potential OrbMol-v2. The lowest few of each spin were then relaxed in PBE0-D3(BJ), which also gave the harmonic vibrations. That used x2c-TZVPPall on C and H, and the energies' basis on other atoms.", "energies": "Single points on those structures, each with a search for lower electronic states, in x2c-TZVPPall (quadruple zeta from K on) with added diffuse functions, and with no counterpoise correction. Open shells are unrestricted, and so is a singlet where that lowers it. Each species has the spin that is lowest in ωB97M-V, which is the main method. ωB97M(2) is a double hybrid.", "CCSD(T)": "On restricted Hartree–Fock orbitals, in x2c-TZVPPall, plus MP2's change on going to x2c-QZVPPall with added diffuse functions. Hf to Hg instead have cc-pwCVTZ-PP and cc-pwCVQZ-PP, with core potentials. The valence is correlated, with any shells just under it, and the rest is frozen. It isn't extrapolated to a complete basis.", "thermal_terms": "An ideal gas at 1 bar, of rigid rotors with PBE0-D3(BJ)'s unscaled harmonic vibrations. The entropy of modes under about 100 cm⁻¹ is damped by Grimme's formula. Only one conformer counts, so entropies and free energies of floppy molecules are rough. All the methods share these terms, and the spin–orbit shift.", "charges_and_bond_orders": "Intrinsic charges and spin populations come from the DFT code's own form of intrinsic atomic orbitals, and bond orders are Wiberg–Mayer indices in similar orbitals.", "spin_orbit_coupling": "Only degenerate radicals' first-order lowering is counted, from their PBE0 orbitals, or for a free atom from the DFT code's built-in PBE atom."}, "check_against_measurements": "This reaction counts as unchecked, as the check had too few cases like it. On 36 measured main-group bond enthalpies (nearly all to H, halogens or alkyls, and none of them to Ga or In), ωB97M-V is off by a mean of 10 kJ/mol (3.1%), and passes the marks that were set beforehand.", "check_of_the_search": "Of 139 random reactions that were searched again, with 2.5 times the effort and other random starts, 0 of 263 species and 2 of 32 saddles came out over 4 kJ/mol lower. The largest fall in a barrier was 41 kJ/mol (13%). The reaction enthalpies moved by a mean of 0.1 kJ/mol (0.04%). That leaves out 1 whose repeat hadn't ended.", "products_less_reactants": {"enthalpy_at_298_K_kJ_per_mol": {"ωB97M-V": 371.7, "PBE0-D3(BJ)": 359.3, "r²SCAN-D4": 351.3, "ωB97M(2)": 369.5, "CCSD(T)": 361.5}, "agreement": "The 5 values agree on its sign. They span 20 kJ/mol, or 5% of ωB97M-V's.", "its_parts_kJ_per_mol": {"ωB97M-V electronic energy": 385.2, "spin–orbit shift": -2.3, "PBE0-D3(BJ) zero-point energy": -17.4, "heating to 298 K": 6.2}, "PBE0-D3(BJ)_entropy_at_298_K_J_per_mol_K": 140, "ωB97M-V_Gibbs_energy_at_1_bar_kJ_per_mol": {"298 K": 330, "500 K": 301, "700 K": 273}, "D3(BJ)_dispersion's_part_of_PBE0's_value_kJ_per_mol": 5.2}, "the_broken_bond_in_PBE0-D3(BJ)": {"ligand": "SH", "distances_Å": {"Si–S": 2.139}, "bond_order": 1.0, "relaxed_force_constant_N_per_m": 243, "ligand's_intrinsic_charge_e": -0.22, "ligand's_Bader_charge_e": -0.69, "electronic_energy_to_part_the_unrelaxed_fragments_kJ_per_mol": 372, "their_relaxation_afterwards_kJ_per_mol": {"the rest": -1, "the ligand": 0}}, "ceilings_on_the_rate": {"method": "A rough ceiling, as no path was searched: the equilibrium constant, times the rate at which the two products would rejoin if every collision of hard spheres 5 Å across did so, and at most kT/h. A barrier to rejoining, a change of spin or the need to line up makes the real rate lower, perhaps by powers of ten. It's the forward rate alone, in the high-pressure limit, so a small molecule at a reactor's pressure can be far slower, and a surface far faster. The rates aren't checked against measurements, and an error of 10 kJ/mol changes one 8-fold at 300 °C. The methods share their entropies, whose error can be tenfold too, and isn't in the spread.", "200 °C": {"log10_of_the_rate_per_s": {"ωB97M-V": -23.7, "PBE0-D3(BJ)": -22.4, "r²SCAN-D4": -21.5, "ωB97M(2)": -23.5, "CCSD(T)": -22.6}, "spread_across_methods_in_powers_of_ten": 2.2, "in_ωB97M-V": {"set_by": "the products' parting", "ΔH_kJ_per_mol": 372, "log10_of_the_prefactor_of_exp(−ΔH/RT)_per_s": 17.4}}, "300 °C": {"log10_of_the_rate_per_s": {"ωB97M-V": -16.6, "PBE0-D3(BJ)": -15.5, "r²SCAN-D4": -14.7, "ωB97M(2)": -16.4, "CCSD(T)": -15.7}, "spread_across_methods_in_powers_of_ten": 1.9, "in_ωB97M-V": {"set_by": "the products' parting", "ΔH_kJ_per_mol": 372, "log10_of_the_prefactor_of_exp(−ΔH/RT)_per_s": 17.3}}, "400 °C": {"log10_of_the_rate_per_s": {"ωB97M-V": -11.6, "PBE0-D3(BJ)": -10.6, "r²SCAN-D4": -10.0, "ωB97M(2)": -11.4, "CCSD(T)": -10.8}, "spread_across_methods_in_powers_of_ten": 1.6, "in_ωB97M-V": {"set_by": "the products' parting", "ΔH_kJ_per_mol": 372, "log10_of_the_prefactor_of_exp(−ΔH/RT)_per_s": 17.3}}}, "species": [{"species": "SiH3(SH)", "name": "(sulfanyl)silane", "formula": "H4SSi", "spin": "singlet", "starts_relaxed": {"by the learned potential": 24, "by DFT, until clearly higher": 3}, "in_PBE0-D3(BJ)": {"bonds_to_the_centre": [{"ligand": "H", "count": 3, "distances_Å": {"Si–H": 1.481}, "bond_order": 0.96, "relaxed_force_constant_N_per_m": 289, "ligand's_intrinsic_charge_e": -0.11}, {"ligand": "SH", "count": 1, "distances_Å": {"Si–S": 2.139}, "bond_order": 1.0, "relaxed_force_constant_N_per_m": 243, "ligand's_intrinsic_charge_e": -0.22}], "angles_degrees": {"H–Si–H": [109, 110], "H–Si–S": [105, 112]}, "centre's_charge_e": {"intrinsic": 0.58, "Bader": 2.69}, "dipole_moment_D": 1.0, "highest_filled_level_eV": -7.53, "orbital_gap_eV": 7.09, "zero_point_energy_kJ_per_mol": 89.0, "entropy_at_298_K_J_per_mol_K": 273, "strongest_harmonic_infrared_bands_[cm⁻¹,km/mol]": [[921, 239], [930, 45], [958, 66], [2225, 173], [2246, 80]], "atoms_Å": "Si 0.000 0.000 0.000; H -0.327 1.281 -0.668; H 0.162 0.217 1.459; H 1.264 -0.550 -0.549; S -1.661 -1.279 -0.423; H -1.165 -2.329 0.250"}}, {"species": "SiH3", "name": "silyl radical", "formula": "H3Si", "spin": "doublet", "⟨S²⟩_in_ωB97M-V": 0.751, "starts_relaxed": {"by the learned potential": 16, "by DFT, until clearly higher": 3}, "in_PBE0-D3(BJ)": {"bonds_to_the_centre": [{"ligand": "H", "count": 3, "distances_Å": {"Si–H": 1.485}, "bond_order": 0.98, "relaxed_force_constant_N_per_m": 282, "ligand's_intrinsic_charge_e": -0.1}], "angles_degrees": {"H–Si–H": [111]}, "centre's_charge_e": {"intrinsic": 0.3, "Bader": 2.0}, "centre's_intrinsic_spin_population": 1.01, "dipole_moment_D": 0.01, "highest_filled_level_eV": -6.4, "orbital_gap_eV": 3.84, "zero_point_energy_kJ_per_mol": 55.4, "entropy_at_298_K_J_per_mol_K": 217, "strongest_harmonic_infrared_bands_[cm⁻¹,km/mol]": [[746, 54], [925, 114], [2195, 7], [2235, 209]], "atoms_Å": "Si 0.000 0.000 0.000; H 1.078 -0.775 -0.666; H 0.330 1.447 0.047; H -0.283 -0.531 1.358"}}, {"species": "SH", "name": "sulfanyl radical", "formula": "HS", "smiles": "[SH]", "spin": "doublet", "⟨S²⟩_in_ωB97M-V": 0.753}], "run_times": ["search over shapes, conformers and spins, with the learned potential OrbMol-v2, 3 runs (2 to 6 atoms): 11 to 15 s each on 4 vCPUs (AMD EPYC).", "PBE0-D3(BJ) relaxations and vibrations, in the DFT code, 3 runs (2 to 6 atoms): 5 to 33 s each on 4 vCPUs (AMD EPYC).", "single points in four functionals, with PBE0's charges and bond orders, in the DFT code, 3 runs (2 to 6 atoms): 8 to 29 s each on 4 vCPUs (AMD EPYC).", "CCSD(T) in a triple-zeta basis, and MP2 in a quadruple-zeta one, in the DFT code, 3 runs (2 to 6 atoms): 4 to 13 s each on 4 vCPUs (AMD EPYC).", "PBE0-D3(BJ) single points of the two unrelaxed fragments, in the DFT code (4 atoms): 4 s on 4 vCPUs (AMD EPYC)."]}